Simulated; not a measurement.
{"formula": "PuSn2", "space_group": "I4_1/amd", "property": "magnetic ground state among collinear orders", "method": {"name": "r²SCAN", "program": "dft", "known_error": "On compounds of Ce, Yb and the actinides in our tests, it told rightly whether a magnet has a net moment or is an antiferromagnet in 29 of 41, and gave moments to 30 of 43 that have no magnetic order."}, "notes": ["The moments are spins alone, and a site's is that within a sphere whose radius is about 0.4 of its atom's shortest bond.", "The values with spin–orbit coupling rest on a further run, with no atom moved and the spins started along c. All the others leave it out.", "A partly filled 5f shell has several states in r²SCAN, and a calculation can end in one that is up to 0.1 eV per atom above the lowest, with another gap and another ranking of the magnetic orders. In our tests, r²SCAN's volumes for metals with moments on plutonium ran from 6% too small to 10% too large.", "The moments on plutonium are the spins alone, without the orbital moment, which opposes the spin and is usually as large or larger. The real moments on plutonium, and their order, may be quite different, and in many such metals they vanish. With five 5f electrons plutonium's real moment is about 1 μB at most, and with six it is zero, so a larger spin here doesn't mean a larger real moment.", "The fillings of the 5f orbitals in these states weren't compared, so some of the difference between them may not be a coupling of the spins.", "DFT can miss strong correlation in the 5f bands of plutonium, so the real states at the Fermi level may be quite different.", "r²SCAN can give a metal moments that are too large, or that the real one lacks, and can choose the wrong order."], "caution": "Some of these results are doubtful; see the notes after them.", "values": {"magnetic_order": "antiferromagnetic", "kind_of_order_is_decided_in_this_method": true, "net_moment_μB_per_formula_unit": 0.0, "site_moments_μB": {"Pu": [5.16, -5.16]}, "with_spin_orbit": {"sizes_of_spin_moments_μB": {"Pu": 4.9}}, "without_it_on_the_same_k_points": {"sizes_of_spin_moments_μB": {"Pu": 5.16}}, "list_of_orders_from_another_structure_or_filling": [{"order": "the ground state's order (spins opposed in 1/4 of the Pu–Pu pairs at 3.70 Å and none at 4.45 Å)", "energy_meV_per_magnetic_atom": -54}, {"order": "spins opposed in 3/4 of the Pu–Pu pairs at 3.70 Å and none at 4.45 Å", "energy_meV_per_magnetic_atom": -43}, {"order": "spins opposed in half of the Pu–Pu pairs at 3.70 Å and none at 4.45 Å", "energy_meV_per_magnetic_atom": -34}, {"order": "spins opposed in 1/4 of the Pu–Pu pairs at 3.70 Å and all at 4.45 Å", "energy_meV_per_magnetic_atom": -34}, {"order": "parallel spins", "energy_meV_per_magnetic_atom": 0}, {"order": "spins opposed in all of the Pu–Pu pairs at 3.70 Å and all at 4.45 Å", "energy_meV_per_magnetic_atom": 14.7}]}, "structure": {"origin_choice": 2, "cell": {"a": 4.613, "c": 29.579}, "sites": [["Pu", "8e", 0, 0.25, 0.2995], ["Sn", "8e", 0, 0.25, 0.1236], ["Sn", "8e", 0, 0.25, 0.7879]], "relaxed_in": "r²SCAN", "starting_structure": "a calculated one from the Materials Project"}, "ground_state": {"method": "r²SCAN", "program": "dft", "energy_above_hull_meV_per_atom": 10}, "notes_on_the_results": {"notes": ["By their coarse meshes of k-points, the list's energies can be several meV off.", "The runs in the list of orders had another structure, spin state or filling of the orbitals than the ground state, so their energies don't measure the coupling of its spins.", "Spins are opposed in 1/4 of the Pu–Pu pairs at 3.73 Å and in none at 4.47 Å.", "This is the lowest state found from ten collinear starts. The list's distances and energies, per Pu, are from rougher runs with fewer k-points, on the structure to which parallel spins first relaxed. With the two compared states relaxed and with the full k-points, this state lies 36 meV per Pu below parallel spins. The list leaves out further states, from −31 up.", "Parallel spins gain 23 meV per Pu by a distortion that changes the crystal's symmetry, to which an opposed order led, and the comparison allows for that. Much of that gain may come from another filling of the f orbitals, and not from the atoms' moves.", "In its magnetic order, a distortion strains the crystal by up to 0.5% and shifts atoms by up to 0.03 Å, which is averaged out in the structure that is given."]}}